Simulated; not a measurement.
{"reaction": "[NbO(C₃H₂O₄)(OH)(H₂O)₂] + C₃H₄O₄ ⇌ [NbO(C₃H₂O₄)(C₃H₃O₄)(H₂O)₂] + H₂O", "what": "Exchange of hydroxide, oxide or water for C₃H₄O₄, to give Nb(V) with 2 × malonate, at a net charge of 0", "ligand": {"name": "malonate", "as_a_neutral_molecule": "C₃H₄O₄", "SMILES_without_its_movable_protons,_and_with_its_donors_numbered": "[O-:1]C(=[O:2])CC([O-:3])=[O:4]"}, "about": "An equilibrium in water at 25 °C and infinite dilution, of the sort that decides what wet etches, cleans and polishes dissolve and keep in solution. A complex here has one central atom, and is given in its lowest form found, with whatever number of bound waters that has. Ions and ligands are crossed to fill series, so many of these species would really precipitate, polymerise or react further, or form too slowly to be seen, and none of that is considered.", "series": ["Exchange of hydroxide, oxide or water for C₃H₄O₄, to give M(V) with 2 × malonate, at a net charge of 0", "Exchange of hydroxide, oxide or water for L, with a charge of 0, to give Nb(V) with 2 × L, at a net charge of 0", "Exchange of hydroxide, oxide or water for C₃H₄O₄, to give Nb(V) with n × malonate, at a net charge of 0", "Exchange of hydroxide, oxide or water for C₃H₄O₄, to give Nb(V) with 2 × malonate, at a net charge of q"], "method": {"solvent": "There are two models of the water, both inside a continuum. The fuller one gives each solute 12 explicit outer waters, beyond any that are bound to its centre. The other has no outer waters. The continuum has no hydrogen bonds, and hydrates small or highly charged ions too weakly, so without outer waters a reaction that neutralises charge is often too favourable by many powers of ten.", "structures": "The learned potential OrbMol-v2, with a cheap continuum and corrections from DFT, searched the number of bound waters, the donors, the protons' places, the shape and the conformation. The lowest forms were then relaxed in B3LYP-D4 by PySCF, in C-PCM water with SMD's radii, with def2-SVP on H to F, def2-TZVP on heavier atoms (less the main groups' f functions), and diffuse functions on N, chalcogens and halogens. They were ranked by their free energy in ωB97M-V, the main method, less 8 kJ/mol for each bound water, which is our estimate of its gain from outer waters. The lowest was given outer waters, as were any close second and any likely form with one or two more bound waters, which may last only among outer ones. The lowest of those was then taken, by that method and the potential's vibrations, or by DFT's own where those were in doubt. It's used in every method. The model with no outer waters uses the form from which that cluster was begun, which needn't be its own lowest. Except under its clusters, a species is described below as it is with no outer waters.", "outer_waters": "The learned potential searched about 250 arrangements of the outer waters on that form, and B3LYP-D4 relaxed the whole of the likeliest cluster in which the solute keeps its protons and ligands. Its vibrations are from one-sided differences of DFT's forces, less the potential's estimate of their anharmonic error. A solute X has the chemical potential of X(H₂O)₁₂, less that of (H₂O)₁₂ at a twelfth of the liquid's concentration. One minimum so stands for the liquid's many arrangements. Bound waters may come off as it relaxes, which leaves more than 12 outer ones, and those further ones are subtracted at water's own chemical potential. The solute's conformation isn't searched again among the waters, so it may keep an inner hydrogen bond that they would really open. A free ligand, or an ion with only water's ligands, usually has the mean of two or three independent searches. Any CCSD(T) value with outer waters is ωB97M-V's, plus what CCSD(T) changes in the reaction without them, in which each proton is for this counted as H₃O⁺ less H₂O. There is none if a species has another form among the waters.", "free_energies": "All methods share the terms for nuclear motion: a rigid rotor with B3LYP-D4's unscaled harmonic vibrations, from differences of its forces, with Grimme's free-rotor entropy for modes under about 100 cm⁻¹. Small imaginary wavenumbers, which waters' nearly free turns often give, count as real. The terms include the spin's multiplicity and the symmetry number, which for a complex and its clusters is that of its donors on the nearest ideal polyhedron, halved if it's chiral and its ligand isn't. A linear complex has the whole molecule's, if that is larger. Other forms, conformers and orbital degeneracy aren't counted. Solutes are at 1 mol/L, and water is the pure liquid.", "stand_ins": "So it searched again, with a closed-shell element standing in for the centre, for the outer waters of [NbO(C₃H₂O₄)(OH)(H₂O)₂], and for the outer waters of [NbO(C₃H₂O₄)(C₃H₃O₄)(H₂O)₂]. DFT relaxed both results with the real element, and the second was taken if it was clearly lower or a new form.", "open_forms": "Where one of the free ligand's lowest forms was closed by a hydrogen bond from an acidic OH, its open conformers were searched too, and the lowest was also given outer waters, unless it lay far higher.", "energies": "Final energies are single points by PySCF, in the def2-TZVPD basis with density fitting, in SMD's continuum of water at 25 °C, with SMD18's radii for Br and I and at least 2 Å for each metal. Elements past Kr have def2's scalar-relativistic core potentials, and there is no other relativity, no spin–orbit coupling and no counterpoise correction. The second continuum is C-PCM, with 1.2 times the van der Waals radii (1.32 Å for H, and at least 2.4 Å for metals) and no surface tensions. The values in a vacuum are on the same structures. There most ions with two or more negative charges don't bind their last electrons, which only the basis holds in.", "water": "With outer waters, a water molecule's chemical potential is the step from (H₂O)₁₂ to (H₂O)₁₃, by the means of about 16 searches of each. Without them, it's that of one molecule in the continuum, at 55.34 mol/L.", "properties": "Charges, spins and Wiberg's bond orders are of ωB97M-V's orbitals in SMD, in intrinsic atomic orbitals that are built on the free atoms' Hartree–Fock orbitals. The frontier levels are that calculation's too, where the lowest empty one is often a diffuse state, and the dipole is about the centre of mass.", "tests": "Of 464 species that were searched again with twice the starts, 13 came out over 14 kJ/mol lower with outer waters, which is 2.5 powers of ten in a constant, and 13 as much higher. The largest fall was 25 kJ/mol. Of 925 searches of outer waters on ions that had several, 1 ended over 25 kJ/mol above their middle one, or the lower of two. Such a stray is left out, but wouldn't be noticed in a complex with a ligand, which nearly always has only one. In 189 reactions with no outer waters, ωB97M-V/def2-QZVPPD was 2.9 kJ/mol from the main method on average (4.2% of their free energies' mean size). In 189 reactions with no outer waters, ωB97M-V by Psi4 was 0.9 kJ/mol from the main method on average (1.3% of their free energies' mean size).", "runs": "The runs below include those on rival forms, whose warnings needn't apply to the forms that are used."}, "results": [{"model": "with 12 outer waters", "equation": "[NbO(C₃H₂O₄)(OH)(H₂O)₂] + C₃H₄O₄ ⇌ [NbO(C₃H₂O₄)(C₃H₃O₄)(H₂O)₂] + H₂O", "known_error": "We found too few measured constants of this sort to check it. As a rough guide, this is the check of our binding constants. Against 553 binding constants that were measured, or follow from measured constants, ωB97M-V's values with 12 outer waters were 2.5 powers of ten off on average (50% of their mean size), with a mean error of +1.8.", "scatter": "Independent searches of one solute's outer waters scatter by about 6 kJ/mol, which here is a standard deviation of about 1.5 in the value.", "log₁₀ K of exchange": {"ωB97M-V": 0.7, "PBE0-D3(BJ)": -1.3, "r²SCAN-D4": -0.7}, "agreement": "The 3 methods differ in sign, and span 2.0. They share the structures and the model of the water, whose errors aren't in that spread."}, {"model": "with no outer waters", "equation": "[NbO(C₃H₂O₄)(OH)(H₂O)₂] + C₃H₄O₄ ⇌ [NbO(C₃H₂O₄)(C₃H₃O₄)(H₂O)₂] + H₂O", "known_error": "We found too few measured constants of this sort to check it. As a rough guide, this is the check of our binding constants. Against 553 binding constants that were measured, or follow from measured constants, ωB97M-V's values with no outer waters were 9.3 powers of ten off on average (185% of their mean size), with a mean error of +9.3.", "log₁₀ K of exchange": {"ωB97M-V": 1.0, "PBE0-D3(BJ)": 0.5, "r²SCAN-D4": 1.5, "LC-ωPBE-D3(BJ)": 0.6}, "agreement": "The 4 methods agree in sign, and span 1.0, or 100% of ωB97M-V's value. They share the structures and the model of the water, whose errors aren't in that spread.", "in_another_continuum": {"ωB97M-V in C-PCM": 1.9}}], "free_energy's_parts_kJ_per_mol": {"ωB97M-V energy in a vacuum": -59.4, "ωB97M-V SMD solvation": 23.2, "B3LYP-D4 nuclear motion, with spin and symmetry": 30.4, "total with no outer waters": -5.8, "ωB97M-V change to the model with outer waters": 1.6, "total with 12 outer waters": -4.2}, "species": [{"species": "[NbO(C₃H₂O₄)(OH)(H₂O)₂]", "spin": "singlet", "coordination_number": 6, "shape": "distorted octahedral", "opposite_each_other": ["H₂O and O", "H₂O and carboxyl O of C₃H₂O₄", "OH and carboxyl O of C₃H₂O₄"], "bonds_to_the_centre": [{"donor": "carboxyl O of C₃H₂O₄", "B3LYP-D4_lengths_Å": [2.008, 2.073], "ωB97M-V_bond_orders": [0.62, 0.5]}, {"donor": "O", "B3LYP-D4_lengths_Å": [1.721], "ωB97M-V_bond_orders": [1.9]}, {"donor": "OH", "B3LYP-D4_lengths_Å": [1.93], "ωB97M-V_bond_orders": [0.91]}, {"donor": "H₂O", "B3LYP-D4_lengths_Å": [2.193, 2.369], "ωB97M-V_bond_orders": [0.35, 0.2]}], "ωB97M-V_charges_e": {"Nb": 1.84, "C₃H₂O₄": -1.2, "H₂O, on average": 0.18, "OH": -0.38, "O": -0.63}, "most_positive_proton": {"on": "O", "ωB97M-V_charge_e": 0.455, "B3LYP-D4_bond_length_Å": 0.973}, "ωB97M-V_levels_eV": {"highest filled": -10.313, "lowest empty": 0.256}, "ωB97M-V_dipole_D": 14.88, "ωB97M-V_SMD_solvation_energy_kJ_per_mol": -202.0, "B3LYP-D4_zero_point_energy_kJ_per_mol": 313.6, "symmetry_number": 0.5, "searched": {"relaxations by the learned potential": 660, "constitutions ranked by DFT": 89, "forms that DFT began to relax": 14}, "other_forms": [{"form": "[NbO(C₃H₃O₄)(OH)₂(H₂O)₂]", "spin": "singlet", "shape": "octahedral", "donors": {"carboxyl O of C₃H₃O₄": 1, "H₂O": 2, "OH": 2, "O": 1}, "the_ligands'_movable_protons_are_on": {"carboxyl O": 1}, "free_energy_above_it_with_no_outer_waters_kJ_per_mol": {"ωB97M-V": 1.0, "PBE0-D3(BJ)": 0.6, "r²SCAN-D4": -2.6, "LC-ωPBE-D3(BJ)": 5.0}}, {"form": "[NbO(C₃H₃O₄)(OH)₂(H₂O)]", "spin": "singlet", "shape": "octahedral", "donors": {"carboxyl O of C₃H₃O₄": 2, "H₂O": 1, "OH": 2, "O": 1}, "the_ligands'_movable_protons_are_on": {"carboxyl O": 1}, "free_energy_above_it_with_no_outer_waters_kJ_per_mol": {"ωB97M-V": 0.7, "PBE0-D3(BJ)": 1.3, "r²SCAN-D4": 0.2, "LC-ωPBE-D3(BJ)": 2.0}}], "forms_compared_with_outer_waters": {"about": "Each is from its own search, and as DFT left it. Their free energies are by ωB97M-V and the learned potential's vibrations, and are unsure by about 10 kJ/mol. ", "forms": [{"form": "[NbO(C₃H₂O₄)(OH)(H₂O)₂]", "spin": "singlet", "shape": "octahedral", "donors": {"carboxyl O of C₃H₂O₄": 2, "H₂O": 2, "OH": 1, "O": 1}, "free_energy_kJ_per_mol": 0}, {"form": "[NbO(C₃H₃O₄)(OH)₂(H₂O)₂]", "spin": "singlet", "shape": "octahedral", "donors": {"carboxyl O of C₃H₃O₄": 1, "H₂O": 2, "OH": 2, "O": 1}, "the_ligands'_movable_protons_are_on": {"carboxyl O": 1}, "free_energy_kJ_per_mol": 4}]}, "its_clusters_with_outer_waters": [{"hydrogen_bonds_given_to_the_outer_waters": 5, "hydrogen_bonds_taken_from_them": 6, "ωB97M-V_charge_on_them_e": 0.21, "B3LYP-D4_bonds_to_the_centre_Å": {"carboxyl O of C₃H₂O₄": [2.029, 2.133], "O": [1.751], "OH": [1.888], "H₂O": [2.116, 2.284]}, "ωB97M-V_chemical_potential_less_that_with_no_outer_waters_kJ_per_mol": -26.3}]}, {"species": "C₃H₄O₄", "spin": "singlet", "the_ligands'_movable_protons_are_on": {"carboxyl O": 2}, "most_positive_proton": {"on": "O", "ωB97M-V_charge_e": 0.434, "B3LYP-D4_bond_length_Å": 0.977}, "ωB97M-V_most_negative_donor's_charge_e": -0.59, "ωB97M-V_levels_eV": {"highest filled": -10.992, "lowest empty": 0.852}, "ωB97M-V_dipole_D": 4.01, "ωB97M-V_SMD_solvation_energy_kJ_per_mol": -56.5, "B3LYP-D4_zero_point_energy_kJ_per_mol": 200.4, "symmetry_number": 1, "searched": {"relaxations by the learned potential": 352, "constitutions ranked by DFT": 2, "forms that DFT began to relax": 8}, "other_forms": [{"form": "C₃H₄O₄", "spin": "singlet", "the_ligands'_movable_protons_are_on": {"carboxyl O": 2}, "conformation": "closed by a hydrogen bond from an acidic OH to another of its oxygens", "free_energy_above_it_with_no_outer_waters_kJ_per_mol": {"ωB97M-V": -3.6, "PBE0-D3(BJ)": -7.9, "r²SCAN-D4": -8.0, "LC-ωPBE-D3(BJ)": -5.3}}], "forms_compared_with_outer_waters": {"about": "Each is from its own search, and as DFT left it. Their free energies are by ωB97M-V and the learned potential's vibrations, and are unsure by about 10 kJ/mol. ", "forms": [{"form": "C₃H₄O₄", "spin": "singlet", "the_ligands'_movable_protons_are_on": {"carboxyl O": 2}, "free_energy_kJ_per_mol": 0}, {"form": "C₃H₄O₄", "spin": "singlet", "the_ligands'_movable_protons_are_on": {"carboxyl O": 2}, "conformation": "closed by a hydrogen bond from an acidic OH to another of its oxygens", "free_energy_kJ_per_mol": 7}]}, "its_clusters_with_outer_waters": [{"hydrogen_bonds_given_to_the_outer_waters": 2, "hydrogen_bonds_taken_from_them": 4, "ωB97M-V_charge_on_them_e": 0.11, "ωB97M-V_chemical_potential_less_that_with_no_outer_waters_kJ_per_mol": 4.6}, {"hydrogen_bonds_given_to_the_outer_waters": 2, "hydrogen_bonds_taken_from_them": 5, "ωB97M-V_charge_on_them_e": 0.05, "ωB97M-V_chemical_potential_less_that_with_no_outer_waters_kJ_per_mol": -3.6}, {"hydrogen_bonds_given_to_the_outer_waters": 2, "hydrogen_bonds_taken_from_them": 3, "ωB97M-V_charge_on_them_e": 0.13, "ωB97M-V_chemical_potential_less_that_with_no_outer_waters_kJ_per_mol": 4.9}]}, {"species": "[NbO(C₃H₂O₄)(C₃H₃O₄)(H₂O)₂]", "spin": "singlet", "coordination_number": 7, "shape": "distorted pentagonal bipyramidal", "opposite_each_other": ["H₂O and O", "H₂O and carboxyl O of C₃H₂O₄", "carboxyl O of C₃H₂O₄ and carboxyl O of C₃H₃O₄"], "bonds_to_the_centre": [{"donor": "carboxyl O of C₃H₂O₄", "B3LYP-D4_lengths_Å": [2.023, 2.034], "ωB97M-V_bond_orders": [0.61, 0.59]}, {"donor": "carboxyl O of C₃H₃O₄", "B3LYP-D4_lengths_Å": [2.214, 2.235], "ωB97M-V_bond_orders": [0.38, 0.38]}, {"donor": "O", "B3LYP-D4_lengths_Å": [1.714], "ωB97M-V_bond_orders": [1.96]}, {"donor": "H₂O", "B3LYP-D4_lengths_Å": [2.218, 2.364], "ωB97M-V_bond_orders": [0.34, 0.21]}], "ωB97M-V_charges_e": {"Nb": 1.82, "C₃H₂O₄": -1.14, "C₃H₃O₄": -0.41, "H₂O, on average": 0.15, "O": -0.58}, "the_ligands'_movable_protons_are_on": {"carboxyl O": 1}, "most_positive_proton": {"on": "O", "ωB97M-V_charge_e": 0.447, "B3LYP-D4_bond_length_Å": 0.973}, "ωB97M-V_levels_eV": {"highest filled": -10.385, "lowest empty": 0.438}, "ωB97M-V_dipole_D": 20.8, "ωB97M-V_SMD_solvation_energy_kJ_per_mol": -204.5, "B3LYP-D4_zero_point_energy_kJ_per_mol": 458.1, "symmetry_number": 0.5, "searched": {"relaxations by the learned potential": 308, "constitutions ranked by DFT": 32, "forms that DFT began to relax": 9}, "other_forms": [{"form": "[NbO(C₃H₃O₄)(C₃H₄O₄)(OH)₂]", "spin": "singlet", "shape": "octahedral", "donors": {"carboxyl O of C₃H₄O₄": 1, "carboxyl O of C₃H₃O₄": 2, "OH": 2, "O": 1}, "the_ligands'_movable_protons_are_on": {"carboxyl O": 3}, "free_energy_above_it_with_no_outer_waters_kJ_per_mol": {"ωB97M-V": 4.0, "PBE0-D3(BJ)": 0.4, "r²SCAN-D4": 4.3, "LC-ωPBE-D3(BJ)": 2.6}}, {"form": "[NbO(C₃H₂O₄)(C₃H₃O₄)(H₂O)]", "spin": "singlet", "shape": "octahedral", "donors": {"carboxyl O of C₃H₃O₄": 2, "carboxyl O of C₃H₂O₄": 2, "H₂O": 1, "O": 1}, "the_ligands'_movable_protons_are_on": {"carboxyl O": 1}, "free_energy_above_it_with_no_outer_waters_kJ_per_mol": {"ωB97M-V": 6.6, "PBE0-D3(BJ)": -0.8, "r²SCAN-D4": 7.2, "LC-ωPBE-D3(BJ)": 0.4}}], "B3LYP-D4_harmonic_wavenumbers_cm⁻¹": "26 33 48 61 84 90 100 114 116 151 162 166 181 206 220 227 236 242 251 261 299 306 326 354 365 407 429 443 455 461 499 518 550 596 620 638 671 704 720 754 793 822 912 947 956 963 978 986 1009 1168 1173 1176 1271 1273 1304 1360 1373 1376 1403 1535 1541 1552 1602 1671 1701 1730 3044 3084 3148 3166 3490 3680 3716 3797 3798", "B3LYP-D4_atoms_Å": "Nb 0.000 0.000 0.000; O 1.767 0.381 0.907; C 2.246 1.254 1.757; O 3.432 1.264 2.067; C 1.263 2.227 2.377; C 0.180 2.757 1.458; O -0.333 1.917 0.594; O -0.219 3.912 1.544; H 1.801 3.060 2.842; H 0.741 1.670 3.176; O -1.107 -1.892 -0.433; C -0.175 -2.610 0.040; O 0.889 -1.996 0.360; C -0.363 -4.067 0.326; C -0.894 -4.241 1.735; O -1.129 -3.326 2.507; O -1.079 -5.515 2.043; H 0.594 -4.604 0.242; H -1.081 -4.511 -0.379; O -0.850 -0.555 2.135; O 0.508 0.217 -1.622; O -2.128 0.457 -0.423; H -1.423 -5.594 2.955; H -1.652 -0.082 2.409; H -0.997 -1.502 2.358; H -2.775 -0.263 -0.313; H -2.481 1.243 0.028", "forms_compared_with_outer_waters": {"about": "Each is from its own search, and as DFT left it. Their free energies are by ωB97M-V and the learned potential's vibrations, and are unsure by about 10 kJ/mol. ", "forms": [{"form": "[NbO(C₃H₂O₄)(C₃H₃O₄)(H₂O)₂]", "spin": "singlet", "shape": "pentagonal bipyramidal", "donors": {"carboxyl O of C₃H₂O₄": 2, "carboxyl O of C₃H₃O₄": 2, "H₂O": 2, "O": 1}, "the_ligands'_movable_protons_are_on": {"carboxyl O": 1}, "free_energy_kJ_per_mol": 0}, {"form": "[NbO(C₃H₃O₄)(C₃H₄O₄)(OH)₂]", "spin": "singlet", "shape": "octahedral", "donors": {"carboxyl O of C₃H₄O₄": 1, "carboxyl O of C₃H₃O₄": 2, "OH": 2, "O": 1}, "the_ligands'_movable_protons_are_on": {"carboxyl O": 3}, "free_energy_kJ_per_mol": 16}]}, "its_clusters_with_outer_waters": [{"hydrogen_bonds_given_to_the_outer_waters": 4, "hydrogen_bonds_taken_from_them": 6, "ωB97M-V_charge_on_them_e": 0.18, "B3LYP-D4_bonds_to_the_centre_Å": {"carboxyl O of C₃H₂O₄": [2.031, 2.05], "carboxyl O of C₃H₃O₄": [2.222, 2.246], "O": [1.734], "H₂O": [2.114, 2.306]}, "ωB97M-V_chemical_potential_less_that_with_no_outer_waters_kJ_per_mol": -31.7}], "the_first_cluster's_B3LYP-D4_atoms_Å": "Nb 0.000 0.000 0.000; O 1.852 0.329 0.815; C 2.426 1.272 1.503; O 3.631 1.236 1.759; C 1.561 2.399 2.030; C 0.446 2.865 1.118; O -0.005 2.016 0.239; O -0.036 3.992 1.216; H 2.183 3.250 2.331; H 1.068 2.012 2.941; O -1.258 -1.857 -0.112; C -0.378 -2.557 0.478; O 0.736 -1.984 0.677; C -0.706 -3.912 1.020; C -1.566 -3.737 2.263; O -1.522 -2.711 2.943; O -2.319 -4.766 2.531; H 0.212 -4.444 1.309; H -1.248 -4.505 0.271; O -0.822 -0.077 2.153; O 0.474 -0.151 -1.661; O -1.982 0.613 -0.409; H -2.932 -4.625 3.351; H -1.636 0.492 2.302; H -1.027 -0.956 2.537; H -2.560 0.223 -1.146; H -2.242 1.562 -0.228; O -0.362 2.151 -3.264; H -0.102 1.369 -2.740; H -0.361 1.842 -4.183; O -3.001 1.416 2.507; H -3.031 2.050 1.767; H -3.726 0.773 2.318; O -2.720 3.138 0.095; H -2.793 3.345 -0.876; H -1.895 3.574 0.385; O -3.792 -1.749 4.306; H -2.922 -1.974 3.916; H -4.281 -1.344 3.553; O -1.236 -1.429 -3.548; H -0.566 -1.015 -2.965; H -1.031 -1.101 -4.437; O -2.750 3.426 -2.596; H -1.918 2.954 -2.833; H -3.468 2.854 -2.940; O -4.872 -0.550 2.045; H -5.813 -0.340 1.950; H -4.626 -1.087 1.243; O -3.932 -4.439 4.503; H -4.075 -3.455 4.495; H -4.791 -4.834 4.287; O -3.438 -0.423 -2.282; H -2.730 -0.792 -2.868; H -3.908 0.273 -2.795; O 4.898 -1.101 0.877; H 5.834 -0.984 1.096; H 4.465 -0.271 1.182; O -4.072 -2.043 -0.075; H -4.092 -1.506 -0.895; H -3.110 -2.139 0.073; O -4.742 1.668 -3.553; H -5.646 1.819 -3.233; H -4.820 1.638 -4.520"}], "run_times": ["a search by a learned potential (OrbMol-v2, with a cheap continuum), with single points by B3LYP-D4 in C-PCM water in PySCF (25 atoms): 346 s on 16 vCPUs (AMD EPYC).", "relaxation of the likeliest forms by B3LYP-D4 in C-PCM water, in PySCF, 3 runs (22 atoms): 241 to 651 s each on 8 vCPUs (AMD EPYC).", "a search by a learned potential (OrbMol-v2, with a cheap continuum), with single points and forces by B3LYP-D4 in C-PCM water in PySCF, 3 runs (25 to 33 atoms): 615 to 1,301 s each on 16 vCPUs (AMD EPYC).", "a search by a learned potential (OrbMol-v2, with a cheap continuum), with single points by B3LYP-D4 in C-PCM water in PySCF, 2 runs (3 to 11 atoms): 18 to 197 s each on 8 vCPUs (AMD EPYC).", "relaxation of the likeliest forms by B3LYP-D4 in C-PCM water, in PySCF, 3 runs (3 to 11 atoms): 17 to 144 s each on 4 vCPUs (AMD EPYC).", "vibrations by B3LYP-D4 in C-PCM water, in PySCF, 3 runs (3 to 11 atoms): 5 to 209 s each on 4 vCPUs (AMD EPYC).", "def2-TZVPD single points in PySCF, in four functionals in SMD water, and in ωB97M-V also in C-PCM and a vacuum, 14 runs (3 to 22 atoms): 11 to 1,589 s each on 4 vCPUs (AMD EPYC, Intel Xeon).", "vibrations by B3LYP-D4 in C-PCM water, in PySCF, 6 runs (19 to 27 atoms): 441 to 1,557 s each on 16 vCPUs (AMD EPYC, Intel Xeon).", "a search for forms with more bound waters by a learned potential (OrbMol-v2, with a cheap continuum), with single points by B3LYP-D4 in C-PCM water in PySCF (25 atoms): 102 s on 8 vCPUs (AMD EPYC).", "a search of outer waters by a learned potential (OrbMol-v2, with a cheap continuum), 10 runs (47 to 63 atoms): 768 to 1,616 s each on 32 vCPUs (AMD EPYC).", "relaxation with outer waters by B3LYP-D4 in C-PCM water, in PySCF, 10 runs (47 to 58 atoms): 398 to 1,656 s each on 16 vCPUs (AMD EPYC, Intel Xeon).", "a search of outer waters by a learned potential (OrbMol-v2, with a cheap continuum), with a closed-shell stand-in for the centre, 4 runs (55 to 63 atoms): 897 to 3,088 s each on 32 vCPUs (AMD EPYC, Intel Xeon).", "def2-TZVPD single points in PySCF, in three functionals in SMD water, 2 runs (55 to 58 atoms): 953 to 971 s each on 32 vCPUs (AMD EPYC).", "vibrations with outer waters by B3LYP-D4 in C-PCM water, in PySCF, 10 runs (47 to 63 atoms): 1,729 to 4,131 s each on 32 vCPUs (AMD EPYC, Intel Xeon).", "a search by a learned potential (OrbMol-v2, with a cheap continuum), with single points and forces by B3LYP-D4 in C-PCM water in PySCF (11 atoms): 156 s on 8 vCPUs (AMD EPYC).", "def2-TZVPD single points in PySCF, in three functionals in SMD water, 6 runs (47 atoms): 655 to 1,094 s each on 16 vCPUs (AMD EPYC, Intel Xeon).", "relaxation of the likeliest forms by B3LYP-D4 in C-PCM water, in PySCF (33 atoms): 1,326 s on 16 vCPUs (AMD EPYC).", "def2-TZVPD single points in PySCF, in four functionals in SMD water, and in ωB97M-V also in C-PCM and a vacuum, 4 runs (24 to 30 atoms): 1,074 to 2,237 s each on 8 vCPUs (AMD EPYC).", "relaxation with outer waters by B3LYP-D4 in C-PCM water, in PySCF, 4 runs (63 atoms): 975 to 1,363 s each on 32 vCPUs (AMD EPYC, Intel Xeon).", "def2-TZVPD single points in PySCF, in three functionals in SMD water, 2 runs (63 atoms): 1,177 to 1,280 s each on 60 vCPUs (AMD EPYC, Intel Xeon)."]}